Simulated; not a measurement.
{"conductor": "Mo (bcc)", "boundary": "Σ85 (11 7 0)[001] symmetric tilt boundary", "disorientation_deg": 25.1, "series": ["The resistance of grain boundaries in Mo (bcc): symmetric tilt about [001]", "The resistance of the Σ85 (11 7 0)[001] symmetric tilt boundary in cubic conductors"], "method": "Landauer transmission at zero bias between two semi-infinite perfect crystals, from plane-wave PAW DFT in our DFT code, in r²SCAN, PBEsol and LAK (the meta-GGA of Lebeda, Aschebrock and Kümmel), all on one structure. The junction's potential comes from a slab of 215 atoms, with about 15 Å or more of each crystal, k-points that span 38 Å or more, a Gaussian smearing of 0.1 eV and no search for lower electronic states. Each crystal's potential comes from a bulk run of its own. The plane waves fade out smoothly around 450 eV in r²SCAN, 300 eV in PBEsol and 570 eV in LAK. The conductance per area, G, is averaged over the electrons' energies at 300 K, with the atoms at rest, and is summed over 910 inequivalent k-points in r²SCAN, which the program refined. With G₁ and G₂ the perfect crystals' ballistic conductances, the specific resistance is 1/G − (1/G₁ + 1/G₂)/2, a formula that takes the arriving electrons' directions to be randomised. 1 fΩ m² is 10⁻¹⁵ Ω m². In r²SCAN, PBEsol and LAK we left out the program's second self-consistent run, at 300 K and on refined k-points.", "structure_found_by": "The clean boundary is flat, ordered and at 0 K. 1,219 trials on interatomic potentials, ranked by the learned potential PET-MAD, proposed its forms. r²SCAN relaxed the best in a periodic bicrystal, whose boundaries are about 16 Å apart, and this is the lowest that ended soundly, or the simplest that ties with it. It was then set between two perfect crystals at r²SCAN's lattice, which were held at the offset of that bicrystal's grains, and r²SCAN relaxed the 22 Å between them again, in a slab with about 7 Å or more of each.", "tests": "On 15 ordered grain boundaries in 11 conductors, 25 Å of each crystal in the slab changed the resistance by at most 0.5%. Relaxing a region about 10 Å thicker around each of those boundaries changed its resistance by at most 2%. As a second code, SIESTA with TBtrans repeated 200 of our smaller ordered boundaries in PBEsol, on the same structures and by the same formula. Of those, 95 had a guest, and 183 were drawn at random. It gave no result on 2 more. Our DFT code's whole resistance differed from SIESTA's by a median 1.3%, and by at most 20%.", "lab_check": "This method missed its lab check. As a share of what measured polycrystals show for each boundary crossed, which is itself uncertain by up to twofold, the median resistance of clean coincidence boundaries was about 90% in Al, 20% in Cu and 20% in Ni. Against less certain measurements it was about 50% in Au and 80% in Mo. Aluminium's coherent twin resisted 9 times as much as in its one measurement, in each of two programs. Earlier studies by this method missed too, as real boundaries in bulk metals resisted more than the calculated ones.", "results": {"r²SCAN": {"specific_resistance_fOhm_m2": 0.79, "conductance_per_fOhm_m2": 0.6142, "perfect_crystal's_ballistic_conductance_per_fOhm_m2": 1.19, "percent_of_channels_reflected": 48.5, "program's_estimate_of_the_k_sum's_error_in_the_conductance_percent": 0.9}, "PBEsol": {"specific_resistance_fOhm_m2": 0.751, "conductance_per_fOhm_m2": 0.6405, "perfect_crystal's_ballistic_conductance_per_fOhm_m2": 1.23, "percent_of_channels_reflected": 48.1, "program's_estimate_of_the_k_sum's_error_in_the_conductance_percent": 0.9}, "LAK": {"specific_resistance_fOhm_m2": 0.838, "conductance_per_fOhm_m2": 0.5856, "perfect_crystal's_ballistic_conductance_per_fOhm_m2": 1.15, "percent_of_channels_reflected": 49.1, "program's_estimate_of_the_k_sum's_error_in_the_conductance_percent": 0.9}}, "range_across_methods_as_percent_of_their_mean": 11.0, "resistivity_that_one_such_boundary_across_a_line_every_10_nm_would_add_uOhm_cm": {"r²SCAN": 7.9, "PBEsol": 7.51, "LAK": 8.38}, "copper_calculated_likewise": {"boundary": "Σ5 (210)[001] symmetric tilt boundary", "specific_resistance_fOhm_m2": {"r²SCAN": 0.142, "PBEsol": 0.14, "LAK": 0.146}, "this_boundary's_over_that": {"r²SCAN": 5.6, "PBEsol": 5.4, "LAK": 5.7}}, "the_boundary": {"about": "In r²SCAN, for the clean boundary in the periodic bicrystal. A bond joins atoms within 3.8 Å. An atom is disturbed if its neighbours lie, as a root mean square, over a tenth of the shortest bond from their places in either grain.", "lattice_constants_A": [3.151, 3.151, 3.151], "energy_J_m2": 2.021, "excess_volume_A3_per_A2": 0.21, "repeat's_area_A2": 64.7, "the_boundary's_plane_is": "no mirror or glide plane", "disturbed_atoms_per_nm2": 29.4, "net_bonds_missing_per_nm2": 6.2, "shortest_distances_A": {"bicrystal": {"Mo–Mo": 2.43}, "bulk": {"Mo–Mo": 2.73}}}, "its_electrons": {"method": "r²SCAN", "percent_reflected_at_0.15_eV_below_the_Fermi_level_at_it_and_0.15_eV_above": [48, 48, 50], "least_and_most_Bader_charge_e": {"between_the_crystals": {"Mo": [-0.08, 0.1]}, "in_the_lower_crystal": {"Mo": 0.01}}}, "structure": {"repeat_in_the_plane_A": [[3.1508, 0.0, 0.0], [1.5754, 20.5405, 0.0]], "lower_crystal": {"fills_the_heights_below_A": 5.301, "vectors_A": [[3.1508, 0.0, 0.0], [-1.5754, 20.5405, 0.0], [1.5754, -9.1828, 0.2417]], "atoms_A": [["Mo", 2.024, 4.591, 8.08]]}, "atoms_between_A": [["Mo", 2.027, 2.891, 5.416], ["Mo", 2.024, 14.264, 5.665], ["Mo", 0.45, 5.071, 5.896], ["Mo", 3.596, 16.435, 6.159], ["Mo", 2.021, 7.252, 6.385], ["Mo", 2.025, 18.601, 6.635], ["Mo", 3.597, 9.437, 6.867], ["Mo", 2.031, 0.226, 7.117], ["Mo", 2.021, 11.617, 7.362], ["Mo", 0.458, 2.396, 7.583], ["Mo", 3.594, 13.788, 7.85], ["Mo", 2.027, 4.578, 8.06], ["Mo", 2.021, 15.958, 8.348], ["Mo", 3.594, 6.771, 8.543], ["Mo", 3.601, 18.116, 8.836], ["Mo", 2.014, 8.958, 9.031], ["Mo", 2.038, 20.268, 9.296], ["Mo", 3.592, 11.141, 9.535], ["Mo", 2.045, 1.896, 9.759], ["Mo", 2.014, 13.317, 10.033], ["Mo", 0.46, 4.092, 10.202], ["Mo", 3.59, 15.476, 10.543], ["Mo", 2.014, 6.286, 10.699], ["Mo", 2.024, 17.639, 11.035], ["Mo", 3.583, 8.483, 11.185], ["Mo", 3.627, 19.782, 11.511], ["Mo", 2.023, 10.653, 11.694], ["Mo", 0.502, 1.383, 11.921], ["Mo", 3.591, 12.836, 12.209], ["Mo", 2.061, 3.617, 12.336], ["Mo", 1.964, 14.984, 12.739], ["Mo", 3.542, 5.791, 12.841], ["Mo", 3.546, 17.168, 13.208], ["Mo", 1.947, 8.017, 13.3], ["Mo", 2.103, 19.313, 13.805], ["Mo", 3.647, 10.158, 13.911], ["Mo", 2.169, 0.881, 14.136], ["Mo", 2.103, 12.328, 14.3], ["Mo", 0.577, 3.142, 14.371], ["Mo", 3.39, 14.534, 15.042], ["Mo", 1.829, 5.372, 15.097], ["Mo", 1.778, 16.698, 15.315], ["Mo", 3.358, 7.529, 15.337], ["Mo", 2.363, 9.843, 16.401], ["Mo", 0.788, 0.666, 16.401], ["Mo", 3.938, 12.034, 16.401], ["Mo", 2.363, 2.88, 16.401], ["Mo", 3.938, 18.989, 16.401], ["Mo", 1.368, 7.529, 17.464], ["Mo", 2.948, 16.698, 17.487], ["Mo", 2.897, 5.372, 17.704], ["Mo", 1.336, 14.534, 17.759], ["Mo", 0.999, 3.142, 18.43], ["Mo", 2.623, 12.328, 18.501], ["Mo", 2.557, 0.881, 18.666], ["Mo", 1.079, 10.158, 18.891], ["Mo", 2.623, 19.313, 18.996], ["Mo", 2.78, 8.017, 19.502], ["Mo", 4.331, 17.168, 19.593], ["Mo", 1.184, 5.791, 19.961], ["Mo", 2.762, 14.984, 20.063], ["Mo", 2.666, 3.617, 20.465], ["Mo", 1.136, 12.836, 20.593], ["Mo", 1.074, 1.383, 20.88], ["Mo", 2.703, 10.653, 21.107], ["Mo", 4.25, 19.782, 21.291], ["Mo", 1.143, 8.483, 21.617], ["Mo", 2.702, 17.639, 21.767], ["Mo", 2.713, 6.286, 22.103], ["Mo", 4.287, 15.476, 22.258], ["Mo", 1.115, 4.092, 22.599], ["Mo", 2.712, 13.317, 22.768], ["Mo", 2.681, 1.896, 23.042], ["Mo", 1.135, 11.141, 23.266], ["Mo", 2.688, 20.268, 23.506], ["Mo", 2.712, 8.958, 23.77], ["Mo", 4.276, 18.116, 23.966], ["Mo", 1.132, 6.771, 24.259], ["Mo", 2.706, 15.958, 24.454], ["Mo", 2.7, 4.578, 24.742], ["Mo", 1.132, 13.788, 24.951], ["Mo", 1.118, 2.396, 25.218], ["Mo", 2.705, 11.617, 25.44], ["Mo", 2.695, 0.226, 25.685], ["Mo", 1.129, 9.437, 25.934], ["Mo", 2.701, 18.601, 26.167], ["Mo", 2.705, 7.252, 26.416], ["Mo", 4.281, 16.435, 26.642], ["Mo", 1.125, 5.071, 26.906], ["Mo", 2.702, 14.264, 27.136], ["Mo", 2.7, 2.891, 27.385]], "upper_crystal": {"fills_the_heights_above_A": 27.501, "vectors_A": [[-3.1508, 0.0, 0.0], [1.5754, -20.5405, 0.0], [-1.5754, 9.1828, 0.2417]], "atoms_A": [["Mo", 2.702, 15.949, 24.48]]}}, "run_times": ["r²SCAN relaxation between two leads, in our DFT code (149 atoms): 426 s on 32 vCPUs (Intel Xeon).", "r²SCAN transmission in our DFT code (215 atoms): 8,008 s on 32 vCPUs (AMD EPYC).", "PBEsol transmission in our DFT code (215 atoms): 10,456 s on 32 vCPUs (AMD EPYC).", "LAK transmission in our DFT code, in which at least one calculation stopped for want of memory (215 atoms): 465 s on 32 vCPUs (AMD EPYC).", "LAK transmission in our DFT code (215 atoms): 20,949 s on 32 vCPUs (Intel Xeon)."]}